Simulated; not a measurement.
{"formula": "BaGeAs2", "space_group": "C2/c", "property": "band gap", "method": {"name": "HSE06, without phonons or spin–orbit coupling, but for the values that name the coupling", "program": "dft", "known_error": "In our tests on 150 semiconductors to which it gave 1 to 4 eV, HSE06 missed the measured gap by 0.3 eV on average, and was up to about 1 eV too narrow in ionic ones."}, "notes": ["HSE06's band edges were sought on its k-mesh, at points where the ground state's bands lie at or near their edges, and where its own levels pointed to a narrower gap. So a place that symmetry doesn't fix is usually taken from those bands, and is only rough.", "In our tests on 16 gaps under 4 eV, HSE06 with the coupling was 0.2 eV narrower than measured on average, and it can be 1 eV narrower in an ionic crystal.", "Coordinates of k are in the reciprocal axes of the conventional cell."], "values": {"band_gap_eV": 1.2, "gap_type": "indirect", "valence_top_at": "near k = (0.2, 0.17, −0.05)", "conduction_bottom_at": "zone-boundary point k = (0, 0, 0.5)", "least_direct_gap_eV": 1.25, "least_direct_gap_at": "Γ", "band_gap_with_spin_orbit_eV": 1.15}, "structure": {"cell": {"a": 10.971, "b": 10.974, "c": 15.217, "beta": 100.25}, "sites": [["Ba", "8f", 0.029, 0.1802, 0.3987], ["Ba", "8f", 0.2112, 0.4433, 0.1156], ["Ge", "8f", 0.1031, 0.1873, 0.6627], ["Ge", "8f", 0.1461, 0.4378, 0.8329], ["As", "4e", 0, 0.4177, 0.25], ["As", "4e", 0, 0.95, 0.25], ["As", "8f", 0.0404, 0.3221, 0.9333], ["As", "8f", 0.1987, 0.0529, 0.566], ["As", "8f", 0.2343, 0.1905, 0.251]], "relaxed_in": "r²SCAN+rVV10", "starting_structure": "a calculated one from the Alexandria database"}, "ground_state": {"method": "r²SCAN+rVV10", "program": "dft", "energy_above_hull_meV_per_atom": 19, "band_gap_eV": 0.88, "magnetic_order": "none"}, "notes_on_the_results": {"notes": ["At their nearest, the two edges' k-points lie 0.26 Å⁻¹ apart.", "The gap with spin–orbit coupling is HSE06's, less the 0.05 eV that the coupling takes from the gap in r²SCAN on this structure."]}, "run_times": {"this_property": ["HSE06 single point with band energies (32 atoms, 12 k-points, bands at 3 k-points): 62 s on 32 vCPUs (Intel Xeon).", "r²SCAN single point (32 atoms, 16 k-points): 61 s on 4 vCPUs (Intel Xeon).", "r²SCAN single point (32 atoms, 48 k-points): 42 s on 16 vCPUs (Intel Xeon).", "r²SCAN single point with band energies, 3 runs (32 atoms, 30 k-points): from 32 s (bands at 52 k-points) to 35 s (bands at 25 k-points) on 16 vCPUs, summing to 99 s.", "r²SCAN+SOC single point with band energies (32 atoms, 18 k-points, with a search for the band edges over many further k-points): 44 s on 16 vCPUs (AMD EPYC).", "Together these used 86 vCPU-minutes.", "Of these, the runs added for a study of the band edges with spin–orbit coupling (methods run: r²SCAN, r²SCAN+SOC) used 53 vCPU-minutes.", "A calculation may also rest on runs that weren't added for it."]}}